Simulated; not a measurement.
{"title": "The residual resistivity of NiAl (CsCl type) with Nb on sites of Al, 6.1 for each 100 of all its sites, which is 12% of its Al sites", "composition, at.%": {"Ni": 50.0, "Al": 43.9, "Nb": 6.1}, "the perfect crystal": "NiAl (CsCl type), Pm-3m (221)", "series": ["The residual resistivity of NiAl (CsCl type) with Nb on sites of Al", "The residual resistivity of NiAl (CsCl type) with defects, about 6 for each 100 of all the crystal's sites", "The residual resistivity of aluminides with Nb on sites of Al, about 6 for each 100 of all the crystal's sites"], "method": "The Kubo–Greenwood formula, summed by our own script on the levels and velocities of plane-wave PAW DFT in VASP 6.6.1, in PBEsol, r²SCAN and LDA, all on structures that PBEsol relaxed at 400 eV on 2×2×2 k-points. Each method has one self-consistent run on each cell, on 8 other inequivalent k-points, at 400 eV, with a Gaussian smearing of 0.1 eV and the PBE PAW datasets Al, Ni and Nb_pv. The moments are collinear and began parallel, but were free to turn over, and no other magnetic order was tried. Each spin's resistivity is fitted alone, and the two are combined in parallel, as if no spin flipped. PBEsol comes first, since r²SCAN tends to overestimate metals' moments. Since weak moments are easily lost, each run's charge first settled without spin, and moments of 0.4 μB on each Ni then had 20 steps of plain mixing, before Pulay's. The atoms' relaxation lacked that care, and may have had smaller moments or none. The perfect crystal was run without spin. A periodic cell conducts perfectly by itself, so each one's conductivity, as a mean over directions, was summed with an added scattering rate η of 0.1 to 0.5 eV (a Lorentzian's half width), and fitted to 1/(ρ + aη) + cη. The result is the cells' mean ρ, and the extrapolation is our own. The atoms are at rest, so it leaves out phonons, as well as grain boundaries, surfaces, spin–orbit coupling and localisation beyond the cell.", "structures found by": "Three supercells of different shapes each had 106 Ni and 106 Al sites. In each, 13 random Al atoms were replaced by Nb. Each cell was shaken and relaxed on the learned potential PET-MAD, and PBEsol then relaxed its atoms and its cell. The disorder is frozen in, and wasn't annealed. We didn't calculate whether the crystal would hold so much, or would hold it in this form, so a real film may instead have other defects, clusters or a second phase.", "our tests": "We compared about 680 of our results with about 3 defects for each 100 sites, in PBEsol, with the dilute limit by another method and program, which they needn't match exactly. In hosts with ample carriers, about 530 defects with no spin gave a median of 0.99 times that limit, with four fifths between 0.78 and 1.22 times, and all between 0.3 and 2.5. Another 70 weak scatterers, whose limit is under 5 µΩ·cm, gave 0.8 to 2.3 times, and 34 that were run with spin 0.2 to 1.9. In semimetals and other hosts with few carriers, 46 gave 0.1 to 3.3 times. That leaves out the cases that we call unresolved and ten whose guests lay in another place, and no larger amount was compared. The functionals share these errors, so their spread is no bound on them.", "lab check": "This method narrowly passed its lab check on crystals. r²SCAN (or PBEsol, for three with moments) was off by a factor of 1.32 on average, where our limit for passing is 1.35, against the measured residual resistivities of 21 crystals with 2 to 26% of vacancies or solutes. It gave 0.6 to 1.3 times the measured value, but 3.5 times for one nitride whose perfect crystal is unstable. It put in the right order all ten pairs that differ only in amount, and whose measured values differ by over 20%. None had interstitials or exchanged atoms, and none was of NiAl, TiN, Ru, Mo, Rh or Ir.", "doubts": ["Its moments began parallel, and its electrons' spins never flip. Unaligned moments or spin–orbit coupling could raise the value. r²SCAN tends to overestimate metals' moments."], "results": {"PBEsol": {"the residual resistivity, in µΩ·cm": 74.4, "the same from each cell alone, µΩ·cm": [81.5, 67.8, 73.7], "the same from η of 0.2 to 0.6 eV, µΩ·cm": 76.6, "the same for each spin alone, along the starting moments and against them, as a mean over the cells with spin, µΩ·cm": [150, 150], "the same for the perfect crystal, which should give zero, µΩ·cm": 0.3, "states at the Fermi level, per eV and atom": 0.5, "the perfect crystal's states there": 0.39, "mean and largest size of an atom's moment, μB": [0.0, 0.05], "each cell's net moment and the sum of its atoms' moments' sizes, μB": [[0.1, 0.1], [0.0, 0.0], [0.2, 0.2]]}, "r²SCAN": {"the residual resistivity, in µΩ·cm": 71.5, "the same from each cell alone, µΩ·cm": [77.7, 65.6, 71.2], "the same from η of 0.2 to 0.6 eV, µΩ·cm": 73.8, "the same for each spin alone, along the starting moments and against them, as a mean over the cells with spin, µΩ·cm": [150, 140], "the same for the perfect crystal, which should give zero, µΩ·cm": 0.3, "states at the Fermi level, per eV and atom": 0.45, "the perfect crystal's states there": 0.38, "mean and largest size of an atom's moment, μB": [0.01, 0.58], "each cell's net moment and the sum of its atoms' moments' sizes, μB": [[3.7, 4.0], [0.7, 0.7], [-1.3, 4.7]]}, "LDA": {"the residual resistivity, in µΩ·cm": 74.7, "the same from each cell alone, µΩ·cm": [81.8, 68.2, 74.2], "the same from η of 0.2 to 0.6 eV, µΩ·cm": 76.9, "the same for each spin alone, along the starting moments and against them, as a mean over the cells with spin, µΩ·cm": [150, 150], "the same for the perfect crystal, which should give zero, µΩ·cm": 0.3, "states at the Fermi level, per eV and atom": 0.5, "the perfect crystal's states there": 0.39, "mean and largest size of an atom's moment, μB": [0.0, 0.0], "each cell's net moment and the sum of its atoms' moments' sizes, μB": [[0.0, 0.0], [0.0, 0.0], [0.0, 0.0]]}}, "the methods' range, as % of their mean": 4, "the resistivity over the number of defects for each 100 of all the sites, µΩ·cm": {"PBEsol": 12, "r²SCAN": 12, "LDA": 12}, "each element's rough share of the states at the Fermi level within the atoms' spheres, in PBEsol, %": {"Ni": 76, "Al": 5, "Nb": 19}, "the relaxed cells, in PBEsol": {"density, g/cm³": 6.43, "the perfect crystal's density, g/cm³": 6.1, "swelling over the perfect crystal with as many sites, % by volume (unsure by 0.5 points or more)": 3.8, "the largest principal strain of any cell against the perfect crystal, at equal volumes, % (unsure by up to 2 points)": 1.3, "rms move of the atoms from their sites, Å": 0.07, "shortest and typical distance from an atom of the first element to the nearest of the second, Å": {"Nb–Nb": [2.63, 3.6], "Nb–Al": [2.8, 2.87], "Nb–Ni": [2.46, 2.53], "Al–Al": [2.79, 2.84], "Al–Ni": [2.35, 2.47], "Ni–Ni": [2.62, 2.82]}}, "the first cell": {"vectors, Å": [[-0.003, -11.523, 5.797], [2.897, -5.755, -11.582], [14.51, 2.884, 2.898]], "atoms, Å": [["Al", 4.28, -10.03, -7.18], ["Al", 4.35, -15.85, -4.32], ["Al", 4.31, -12.96, -4.32], ["Al", 4.32, -12.94, -1.47], ["Al", 4.32, -10.05, -4.32], ["Al", 4.33, -10.05, -1.47], ["Al", 4.36, -10.09, 1.4], ["Al", 4.41, -10.13, 4.42], ["Al", 4.3, -7.22, -7.19], ["Al", 4.33, -7.18, -4.34], ["Al", 4.33, -7.17, -1.48], ["Al", 4.37, -7.16, 4.38], ["Al", 4.29, -4.35, -7.24], ["Al", 4.28, -4.32, -4.35], ["Al", 4.33, -4.34, -1.47], ["Al", 7.27, -10.05, -7.17], ["Al", 4.29, -12.97, 1.43], ["Al", 4.34, -1.47, -1.41], ["Al", 4.36, -1.46, 1.48], ["Al", 7.25, -15.9, -4.28], ["Al", 7.25, -12.97, -1.46], ["Al", 7.26, -10.03, -4.32], ["Al", 7.24, -10.06, -1.47], ["Al", 7.22, -10.07, 1.4], ["Al", 7.26, -10.14, 4.35], ["Al", 7.25, -7.19, -7.2], ["Al", 7.25, -7.18, -4.35], ["Al", 7.27, -7.17, -1.48], ["Al", 7.23, -7.19, 1.44], ["Al", 10.19, -12.95, -4.29], ["Al", 7.26, -4.32, -7.25], ["Al", 7.27, -4.3, -1.45], ["Al", 7.28, -4.32, 1.46], ["Al", 10.2, -10.04, -7.2], ["Al", 7.25, -1.45, -1.46], ["Al", 7.25, -1.48, 1.49], ["Al", 10.2, -7.21, -7.22], ["Al", 10.16, -4.35, -10.08], ["Al", 10.2, -12.96, -1.46], ["Al", 10.18, -10.05, -4.35], ["Al", 10.17, -10.07, 1.42], ["Al", 10.18, -7.18, -4.34], ["Al", 10.19, -7.15, -1.44], ["Al", 10.16, -7.19, 1.44], ["Al", 10.18, -7.19, 4.35], ["Al", 13.07, -12.96, -4.34], ["Al", 10.21, -4.34, -7.25], ["Al", 10.22, -4.33, -4.35], ["Al", 10.2, -4.33, -1.43], ["Al", 10.17, -4.31, 1.44], ["Al", 10.17, -4.32, 4.35], ["Al", 10.2, -1.44, -4.4], ["Al", 10.17, -1.44, 1.47], ["Al", 13.08, -7.2, -7.23], ["Al", 10.17, 1.4, 1.47], ["Al", 13.05, -12.97, -1.44], ["Al", 13.08, -10.04, -4.34], ["Al", 13.1, -10.05, -1.44], ["Al", 13.07, -10.05, 1.44], ["Al", 13.08, -10.08, 4.33], ["Al", 13.08, -7.18, -4.34], ["Al", 13.07, -7.18, -1.44], ["Al", 13.07, -7.16, 1.46], ["Al", 13.02, -7.19, 4.34], ["Al", 13.04, -7.19, 7.23], ["Al", 13.08, -4.34, -7.24], ["Al", 13.07, -4.34, -4.34], ["Al", 13.05, -4.31, -1.45], ["Al", 13.05, -4.31, 1.44], ["Al", 13.03, -4.3, 4.34], ["Al", 15.93, -10.06, -4.32], ["Al", 13.09, -1.46, -4.36], ["Al", 13.08, -1.43, -1.46], ["Al", 13.05, -1.46, 1.45], ["Al", 13.04, -1.44, 4.35], ["Al", 13.07, 1.44, 1.46], ["Al", 15.92, -4.35, -7.23], ["Al", 15.95, -10.05, -1.43], ["Al", 15.94, -10.06, 1.45], ["Al", 1.44, -12.96, 1.44], ["Al", 15.93, -7.2, -4.31], ["Al", 15.93, -7.19, -1.43], ["Al", 1.43, -10.06, -1.47], ["Al", 1.41, -10.12, 4.38], ["Al", 15.93, -4.32, -4.33], ["Al", 15.93, -4.31, -1.44], ["Al", 1.4, -7.19, -1.48], ["Al", 1.44, -7.16, 1.44], ["Al", 15.93, -1.45, -4.31], ["Al", 1.43, -4.31, -4.36], ["Al", 1.4, -4.32, -1.5], ["Al", 1.4, -4.34, 1.44], ["Al", 1.43, -1.43, -1.49], ["Ni", 17.35, -8.63, -5.78], ["Ni", 14.49, 2.85, 2.89], ["Ni", 2.87, -14.39, -5.77], ["Ni", 2.87, -14.4, -2.85], ["Ni", 2.87, -11.5, -5.76], ["Ni", 2.87, -11.5, -2.88], ["Ni", 2.88, -11.51, -0.04], ["Ni", 2.92, -11.52, 2.93], ["Ni", 2.83, -8.65, -8.65], ["Ni", 2.85, -8.63, -5.74], ["Ni", 2.87, -8.62, -2.91], ["Ni", 2.88, -8.59, -0.12], ["Ni", 3.01, -8.76, 3.03], ["Ni", 2.87, -5.78, -8.65], ["Ni", 2.84, -5.78, -5.77], ["Ni", 2.85, -5.76, -2.92], ["Ni", 2.83, -5.74, -0.1], ["Ni", 2.83, -5.61, 2.98], ["Ni", 2.86, -2.87, -5.81], ["Ni", 2.86, -2.88, -2.91], ["Ni", 2.83, -2.92, -0.09], ["Ni", 2.93, -0.04, 0.02], ["Ni", 5.8, -14.47, -5.77], ["Ni", 5.76, -14.42, -2.87], ["Ni", 5.75, -11.45, -5.73], ["Ni", 5.76, -11.49, -2.9], ["Ni", 5.76, -11.54, -0.05], ["Ni", 5.76, -11.56, 2.9], ["Ni", 5.78, -8.65, -8.58], ["Ni", 5.78, -8.61, -5.74], ["Ni", 5.79, -8.61, -2.91], ["Ni", 5.79, -8.6, -0.07], ["Ni", 5.8, -8.7, 2.93], ["Ni", 5.85, -8.7, 5.87], ["Ni", 5.79, -5.79, -8.63], ["Ni", 5.74, -5.75, -5.8], ["Ni", 5.77, -5.75, -2.9], ["Ni", 5.84, -5.76, -0.04], ["Ni", 5.89, -5.67, 2.94], ["Ni", 5.68, -2.91, -5.87], ["Ni", 5.69, -2.88, -2.87], ["Ni", 5.85, -2.89, 0.0], ["Ni", 5.83, -2.87, 2.94], ["Ni", 5.82, -0.05, 0.04], ["Ni", 8.74, -14.44, -2.88], ["Ni", 8.74, -11.48, -5.74], ["Ni", 8.71, -11.49, -2.89], ["Ni", 8.71, -11.53, -0.04], ["Ni", 8.68, -11.51, 2.8], ["Ni", 8.73, -8.58, -5.77], ["Ni", 8.72, -8.58, -2.9], ["Ni", 8.69, -8.59, -0.03], ["Ni", 8.7, -8.65, 2.83], ["Ni", 8.71, -8.68, 5.89], ["Ni", 8.73, -5.8, -8.65], ["Ni", 8.77, -5.76, -5.82], ["Ni", 8.74, -5.74, -2.89], ["Ni", 8.73, -5.75, 0.01], ["Ni", 8.74, -5.75, 2.88], ["Ni", 8.81, -2.92, -5.86], ["Ni", 8.8, -2.94, -2.89], ["Ni", 8.71, -2.88, 0.04], ["Ni", 8.75, -2.87, 2.92], ["Ni", 8.64, -0.03, 0.09], ["Ni", 11.64, -14.43, -2.88], ["Ni", 11.65, -11.5, -5.75], ["Ni", 11.67, -11.49, -2.89], ["Ni", 11.67, -11.5, -0.01], ["Ni", 11.69, -11.53, 2.82], ["Ni", 11.65, -8.61, -5.79], ["Ni", 11.66, -8.59, -2.91], ["Ni", 11.65, -8.58, 0.02], ["Ni", 11.63, -8.62, 2.87], ["Ni", 11.63, -8.65, 5.82], ["Ni", 11.62, -5.78, -8.66], ["Ni", 11.65, -5.78, -5.81], ["Ni", 11.65, -5.76, -2.9], ["Ni", 11.63, -5.75, 0.02], ["Ni", 11.6, -5.74, 2.88], ["Ni", 11.59, -5.73, 5.8], ["Ni", 11.65, -2.91, -5.81], ["Ni", 11.66, -2.87, -2.92], ["Ni", 11.63, -2.87, 0.02], ["Ni", 11.61, -2.88, 2.91], ["Ni", 11.69, 0.01, 0.05], ["Ni", 11.61, -0.03, 2.9], ["Ni", 14.48, -14.41, -2.9], ["Ni", 14.49, -11.5, -2.89], ["Ni", 14.5, -11.5, 0.03], ["Ni", 14.51, -11.51, 2.89], ["Ni", 14.5, -8.63, -5.78], ["Ni", 14.51, -8.61, -2.88], ["Ni", 14.5, -8.61, 0.01], ["Ni", 14.51, -8.61, 2.89], ["Ni", 14.49, -8.64, 5.79], ["Ni", 14.5, -5.78, -5.78], ["Ni", 14.5, -5.75, -2.88], ["Ni", 14.48, -5.74, -0.01], ["Ni", 14.47, -5.72, 2.88], ["Ni", 14.41, -5.72, 5.76], ["Ni", 14.47, -2.91, -5.78], ["Ni", 14.5, -2.9, -2.89], ["Ni", 14.48, -2.88, -0.02], ["Ni", 14.46, -2.87, 2.87], ["Ni", 14.51, -0.01, -0.01], ["Ni", 14.48, -0.02, 2.86], ["Nb", 4.31, -7.21, 1.49], ["Nb", 4.33, -4.3, 1.44], ["Nb", 7.23, -12.97, -4.34], ["Nb", 7.28, -7.23, 4.38], ["Nb", 7.24, -4.32, -4.37], ["Nb", 7.23, -13.0, 1.43], ["Nb", 10.2, -10.03, -1.45], ["Nb", 10.17, -10.07, 4.35], ["Nb", 10.17, -1.42, -1.46], ["Nb", 15.93, -12.97, -1.43], ["Nb", 1.47, -10.03, 1.47], ["Nb", 4.37, -12.97, -7.25], ["Nb", 4.34, -7.23, -10.12]]}, "run_times": ["relaxations with the learned potential PET-MAD, and not DFT, 4 runs (212 atoms): 32 to 68 s each on 4 vCPUs (AMD EPYC).", "PBEsol test for moments, in VASP, 4 runs (212 atoms): 1,384 to 2,588 s each on 32 vCPUs (AMD EPYC, Intel Xeon).", "PBEsol relaxation, in VASP, 6 runs (212 atoms): 535 to 6,045 s each on 32 vCPUs (AMD EPYC, Intel Xeon).", "r²SCAN single point with optical matrix elements, in VASP, 6 runs (212 atoms): 2,941 to 17,455 s each on 32 vCPUs (AMD EPYC, Intel Xeon).", "PBEsol single point with optical matrix elements, in VASP, 6 runs (212 atoms): 1,692 to 7,337 s each on 32 vCPUs (AMD EPYC).", "LDA single point with optical matrix elements, in VASP, 6 runs (212 atoms): 1,559 to 7,765 s each on 32 vCPUs (AMD EPYC, Intel Xeon)."]}